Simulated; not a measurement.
{"formula": "BeAlF5", "space_group": "C2/c", "property": "orbital make-up of the electronic states", "method": {"name": "r²SCAN, with Löwdin's projections of the states", "program": "our DFT code", "known_error": "In our tests on 61 crystals, our DFT code and VASP agreed within 0.05 eV on a centre and 1 point on a share nine times in ten, but another choice of orbitals often changes a share by 10 to 60% of itself, and typically moves a centre by 0.1 eV, or by 0.3 for an early metal's d and 0.7 for a metal's p."}, "notes": ["Our DFT code projects the states on free atoms' orbitals, made orthogonal by Löwdin's method, and our own script averages over energy, so counts and shares are approximate.", "A shell's centre is the mean energy of the middle 80% of its filled states, over all its element's atoms, and its marks are the means around their 10% and 90% points. Its count includes its share of the bonds, so a formally empty shell has one too.", "What a shell has below the lowest energy that is counted, as in the 2s bands of N, O and F, is left out, so its count can be short.", "Energies are from the valence-band top, and states are counted down to −12 eV. A shell may have gaps between its marks, so its centre is a mean and needn't be a level. Weight in a distant band can pull a mark far out, and the centre too.", "The shares of the highest filled and the lowest empty state are means over any states that are degenerate with them. Those within 0.3 eV can differ, since a flatter band nearby can outweigh that state.", "The remaining notes are on the crystal's structure and ground state.", "The gap of a halide in r²SCAN is typically 25 to 35% too narrow, by our tests."], "caution": "Some of these results are doubtful; see the notes after them.", "structure": {"cell": {"a": 7.047, "b": 7.027, "c": 6.957, "beta": 119.69}, "sites": [["Be", "4e", 0, 0.3775, 0.25], ["Al", "4a", 0, 0, 0], ["F", "4e", 0, 0.931, 0.25], ["F", "8f", -0.0044, 0.2474, 0.0669], ["F", "8f", 0.2058, 0.5038, 0.3508]], "relaxed_in": "r²SCAN", "starting_structure": "a calculated one from the Alexandria database"}, "values": {"filled_shells": {"Al 3p": {"electrons_per_atom": 0.5, "centre_eV": -3.5, "lower_mark_eV": -4.5, "upper_mark_eV": -1.9}, "F 2p": {"electrons_per_atom": 5.6, "centre_eV": -1.91, "lower_mark_eV": -4.3, "upper_mark_eV": -0.4}}, "shares_within_0.3_eV_of_the_valence_band_top_percent": {"F 2p": 99, "the rest": 1}, "shares_within_0.3_eV_of_the_conduction_band_bottom_percent": {"Al 3p": 4, "F 2p": 2, "the rest": 94}, "shares_of_the_highest_filled_state_percent": {"F 2p": 100}, "shares_of_the_lowest_empty_state_percent": {"F 2p": 1, "the rest": 99}}, "ground_state": {"method": "r²SCAN", "program": "our DFT code", "energy_above_hull_meV_per_atom": 5, "magnetic_order": "none"}, "notes_on_the_results": {"notes": ["The rest of the states lies in shells that aren't named, such as most elements' outer s, or in no orbital, as between the atoms. At the conduction-band bottom it is so large that the named shells are a poor description."]}, "run_times": {"this_property": ["Our DFT code, r²SCAN single point with density of states (14 atoms, 144 k-points, 1,296-point k-mesh for the density of states): 27 s on 16 vCPUs (Intel Xeon)."]}}